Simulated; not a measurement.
{"formula": "RbZnPO4", "space_group": "P2_1", "property": "refractive index and optical absorption", "method": {"name": "r²SCAN by independent particles, moved to HSE06's gap, without excitons, local fields, phonons or spin–orbit coupling", "program": "dft", "known_error": "In our tests on 54 crystals with direct gaps over 1.2 eV, it missed the refractive index measured below the gap by 3% on average, while Abbe numbers were about a quarter too high, and absorption near the edge was often only half the measured."}, "notes": ["The remaining notes are on the crystal's structure and ground state.", "The gap in r²SCAN is typically 20 to 30% too narrow, by our tests."], "structure": {"cell": {"a": 8.886, "b": 5.412, "c": 8.906, "beta": 90.34}, "sites": [["Rb", "2a", 0.0028, 0, 0.3124], ["Rb", "2a", 0.4902, 0.462, 0.801], ["Zn", "2a", 0.1706, 0.009, 0.9078], ["Zn", "2a", 0.3252, 0.465, 0.4233], ["P", "2a", 0.1906, 0.5066, 0.0985], ["P", "2a", 0.3063, 0.9729, 0.5785], ["O", "2a", 0.0333, 0.4761, 0.1682], ["O", "2a", 0.203, 0.3605, 0.9501], ["O", "2a", 0.221, 0.2157, 0.5439], ["O", "2a", 0.2239, 0.7606, 0.4961], ["O", "2a", 0.2236, 0.7831, 0.0693], ["O", "2a", 0.3095, 0.406, 0.2096], ["O", "2a", 0.3095, 0.9237, 0.7489], ["O", "2a", 0.4667, 0.998, 0.5192]], "relaxed_in": "r²SCAN", "starting_structure": "a calculated one from the Materials Project"}, "values": {"refractive_index_at_long_wavelengths": 1.58, "electronic_permittivity": 2.5, "refractive_index_at_589_nm": 1.59, "birefringence_at_long_wavelengths": 0.005, "birefringence_at_589_nm": 0.006, "abbe_number": 71, "onset_of_direct_absorption_at_1_per_μm_eV": 6.67, "onset_above_band_gap_eV": 0.96, "onset_of_direct_absorption_at_10_per_μm_eV": 7.46, "direct_absorption_at_589_nm_per_μm": 0, "efficiency_of_an_ideal_solar_cell_0.5_μm_thick_by_direct_absorption_percent": 0.0}, "ground_state": {"method": "r²SCAN", "program": "dft", "energy_above_hull_meV_per_atom": 0, "magnetic_order": "none"}, "notes_on_the_results": {"notes": ["Every transition is moved up by 1.21 eV, which makes the least direct gap 5.70 eV, as in HSE06. That is also its band gap.", "The transition across r²SCAN's least direct gap, at Γ, is forbidden or nearly so: its Kane energy 2|p|²/m is under 0.01 eV. The first transition at that point whose mean Kane energy is 1 eV or more lies 1.07 eV higher.", "Direct absorption that is under 1 per μm, but can still matter in a thick piece, begins at the least direct gap of 5.70 eV.", "Some polarisation reaches 1 per μm at 6.59 eV, and at 6.78 eV all of them do, a spread of 0.19 eV. The first polarisation lies along b and the last at 16° from a, 90° apart.", "Up to 13 eV, the mean ε₂, smoothed, has a peak of 1.2 at 8.5 eV.", "The onsets share the error of HSE06's gap. In our tests on crystals other than halides to which it gave 4 to 6 eV, HSE06 missed 14 measured band gaps by 0.4 eV on average, nearly always too narrow, and 28 edges of absorption by as much, either way."]}, "run_times": {"this_property": ["HSE06 single point with band energies (28 atoms, 18 k-points, bands at 6 k-points): 50 s on 16 vCPUs (AMD EPYC).", "r²SCAN single point with independent-particle optics, 2 runs (28 atoms, 48 k-points): 28 s (1 k-point for the optics, 51 empty bands) and 4.7 min (89 empty bands) on 16 vCPUs (AMD EPYC).", "Together these used 97 vCPU-minutes."]}}